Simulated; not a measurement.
{"formula": "Ni8P2S", "space_group": "C2/m", "property": "optical response and colour of a metal", "method": {"name": "r²SCAN", "program": "dft", "known_error": "In our tests on 21 metals, its reflectance near 633 nm missed the measured one by 4 percentage points in the median, but by 19 to 28 in copper, TiN and AuAl₂, and in an earlier test by 38 in VN."}, "notes": ["The spectrum is that of independent particles, without local fields or spin–orbit coupling. The free electrons' damping isn't calculated, but taken as 0.1 eV. The transitions between bands are smeared by 0.1 eV, and their lifetimes, which would smooth peaks and dips, are left out.", "A reflectance is a flat surface's at normal incidence, and the colour is that of its mirror reflection in daylight. They and ε are means over polarisations. The film is free-standing and has that mean ε, and the sunlight is AM1.5G. The sphere is far smaller than the wavelength, and a value for a range is a mean over photon energy.", "The lowest plasmon is taken as the first energy at which ε₁ rises through zero with an ε₂ under 2, or under 5 if that zero is sharp. The strongest peak of energy loss can lie far higher. Over 8 eV ε₁ often grazes zero, so the plasmon can be many eV wide, and another zero could have counted. Its energy hasn't been tested against measurement."], "values": {"unscreened_plasma_energy_of_free_electrons_eV": 3.62, "least_unscreened_plasma_energy_over_polarisations_eV": 3.02, "polarisation_of_plasmon_and_onset": "in the direction in which the crystal conducts best", "lowest_plasmon_eV": 21.28, "interband_onset_eV": null, "reflectance_percent": {"450 nm": 48, "550 nm": 56, "633 nm": 58, "650 nm": 58}, "permittivity_at_633_nm": {"ε1": -4.0, "ε2": 20}, "interband_ε2": {"0.5 eV": 63, "0.75 eV": 50, "1 eV": 43, "1.25 eV": 34, "1.5 eV": 27, "2 eV": 19, "3 eV": 11, "5 eV": 6.1}, "plasmonic_quality_−ε1/ε2_at_633_nm": 0.2, "colour_CIELAB": {"L*": 79, "a*": 0, "b*": 7, "C*": 7}, "sunlight_absorbed_by_an_opaque_piece_percent": 41, "daylight_through_a_10_nm_film_percent": 27, "width_of_hyperbolic_range_eV": 0.0, "absorption_of_a_small_sphere_in_water_um2_per_um3": {"400 to 700 nm": 19, "700 to 1350 nm": 4.8}, "mean_interband_ε2_from_800_to_2500_nm": 42}, "structure": {"cell": {"a": 13.696, "b": 3.539, "c": 5.185, "beta": 107.11}, "sites": [["Ni", "4i", 0.0913, 0, 0.4455], ["Ni", "4i", 0.1679, 0, 0.971], ["Ni", "4i", 0.2856, 0, 0.6793], ["Ni", "4i", 0.4666, 0, 0.2285], ["P", "4i", 0.3191, 0, 0.3021], ["S", "2a", 0, 0, 0]], "relaxed_in": "r²SCAN", "starting_structure": "a calculated one from the Alexandria database"}, "ground_state": {"method": "r²SCAN", "program": "dft", "energy_above_hull_meV_per_atom": 86, "magnetic_order": "none"}, "notes_on_the_results": {"notes": ["The free electrons' plasma energy is 3.62 eV (4.2 at 23° from c, 3.6 along b and 3.0 at 40° from a). The plasmon is given for light polarised in the direction in which the crystal conducts best. That polarisation's ε₁ first rises through zero at 3.28 eV, but with an ε₂ of 8.0 that is too damped to count as a plasmon. The lowest zero that is sharp, or has little loss, is the plasmon at 21.28 eV.", "Up to 8 eV, the mean ε₂ of the transitions between bands has a local peak of 6.8 at 6.6 eV. For light polarised in the direction in which the crystal conducts best, the ε₂ of the transitions between bands is already over 1 at 0.3 eV, the lowest energy that is looked at, so no onset is given. A clear window, in which it stays under 1 just above the plasmon, is looked for only where the plasmon lies under 5 eV.", "At 633 nm, depending on the polarisation, the reflectance runs from 56 to 61%, a contrast of 5 points.", "The absorption of a small sphere of it in water has no strong, clear peak between 0.5 and 5 eV, but rises to 67 μm² per μm³ by 5 eV. The sphere's plasmon needs ε₁ near −3.5 and a small ε₂.", "From 0.32 eV to 1.15 eV, ε₁ is negative for one polarisation and positive for another, and that is the widest of several such stretches. But to count as hyperbolic it has to be larger in size than ε₂ in both, and no such range is 0.05 eV wide. Within that stretch it comes nearest at 0.42 eV, where ε is −33 + 65i along b and 13 + 85i at 46° from a."]}, "run_times": {"this_property": ["r²SCAN single point with independent-particle optics (11 atoms, 560 k-points, 140-point k-mesh for the optics, 162 bands, k·p interpolation between the k-points): 42 s on 16 vCPUs (AMD EPYC)."]}}